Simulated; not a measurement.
{"formula": "AlTaO4", "space_group": "Pbcn", "property": "Seebeck coefficient against doping and temperature", "of": {"carriers": "electrons"}, "method": {"name": "Boltzmann equation at a constant relaxation time, on r²SCAN's bands with spin–orbit coupling", "program": "The DFT code and BoltzTraP2 26.3.1", "known_error": "In our only tests with gaps over 1 eV in r²SCAN, on three oxides and TiCoSb, whose gaps reach 2.2 eV, it fell short of all 14 measured coefficients, typically by a third. Our checks add no k-points between the lines that a note describes, so a value can occasionally be off by several times what they show, above all where many bands cross near an edge, as in a supercell."}, "notes": ["Each mass is that of one parabolic band with as many electrons and the same conductivity or Seebeck coefficient.", "The values without an axis are for grains of all orientations side by side.", "While one sign of carrier conducts, the coefficient depends on how the relaxation time changes with energy, and not on its length. The second set of values has scattering in proportion to the density of states, which in doped crystals missed measurements by more, nearly always falling short, and sometimes had the wrong sign.", "The highest power factor is sought among the dopings of 10¹⁷ to 10²¹ per cm³ that give the coefficient the carriers' own sign, and leave the Fermi level within 0.5 eV of the gap.", "Doping only moves the Fermi level in the static crystal's bands, which is crude at 10²¹ per cm³. Phonon drag and polarons are left out, and whether the crystal can be so doped or so heated isn't calculated.", "The remaining notes are on the crystal's structure and ground state.", "In a wide-gap oxide of Ti, V, Nb, Ta, Mo or W, the gap in r²SCAN is typically 0 to 15% below the measured edge of absorption, by our tests."], "values": {"net_doping_per_cm3": [1e+18, 1e+19, 1e+20, 1e+21], "seebeck_coefficient_microvolt_per_K": {"300 K": [-619, -422, -230, -67], "600 K": [-699, -501, -304, -118], "900 K": [-746, -548, -350, -160]}, "seebeck_coefficient_with_scattering_by_density_of_states_microvolt_per_K": {"300 K": [-564, -367, -181, -41], "600 K": [-652, -454, -258, -74], "900 K": [-699, -501, -303, -110]}, "seebeck_coefficient_by_axis_microvolt_per_K": {"a": {"300 K": [-626, -428, -236, -71], "600 K": [-706, -508, -311, -126], "900 K": [-754, -556, -358, -168]}, "b": {"300 K": [-610, -412, -220, -73], "600 K": [-698, -500, -304, -125], "900 K": [-748, -550, -352, -163]}, "c": {"300 K": [-619, -422, -230, -63], "600 K": [-694, -496, -299, -109], "900 K": [-740, -542, -344, -153]}}, "conductivity_over_relaxation_time_1e18_per_ohm_m_s": {"300 K": [0.023, 0.23, 2.2, 18], "600 K": [0.018, 0.18, 1.7, 14], "900 K": [0.013, 0.13, 1.3, 11]}, "conductivity_over_relaxation_time_by_axis_1e18_per_ohm_m_s": {"a": {"300 K": [0.02, 0.2, 2.0, 17], "600 K": [0.016, 0.16, 1.6, 14], "900 K": [0.012, 0.12, 1.2, 11]}, "b": {"300 K": [0.014, 0.14, 1.3, 10], "600 K": [0.011, 0.11, 1.0, 8.4], "900 K": [0.0078, 0.078, 0.76, 6.4]}, "c": {"300 K": [0.034, 0.34, 3.3, 27], "600 K": [0.026, 0.26, 2.5, 20], "900 K": [0.019, 0.18, 1.8, 15]}}, "fermi_level_above_the_conduction_band_bottom_eV": {"300 K": [-0.12, -0.06, 0.01, 0.12], "600 K": [-0.3, -0.18, -0.06, 0.09], "900 K": [-0.52, -0.34, -0.16, 0.05]}, "conductivity_mass_in_electron_masses": {"300 K": [1.2, 1.2, 1.3, 1.6], "600 K": [1.6, 1.6, 1.6, 2.0], "900 K": [2.2, 2.2, 2.2, 2.7]}, "seebeck_mass_in_electron_masses": {"300 K": [2.7, 2.7, 2.7, 2.3], "600 K": [2.5, 2.5, 2.4, 2.2], "900 K": [2.4, 2.4, 2.3, 2.2]}, "highest_power_factor_over_relaxation_time_1e10_W_per_m_K2_s": {"300 K": 13, "600 K": 23, "900 K": 28}, "doping_at_that_power_factor_per_cm3": {"300 K": 3e+20, "600 K": 4e+20, "900 K": 7e+20}, "seebeck_coefficient_at_that_power_factor_microvolt_per_K": {"300 K": -154, "600 K": -180, "900 K": -187}, "gap_of_these_bands_eV": 3.88}, "structure": {"cell": {"a": 4.473, "b": 11.287, "c": 4.758}, "sites": [["Al", "4c", 0, 0.0652, 0.25], ["Ta", "4c", 0, 0.3319, 0.25], ["O", "8d", 0.2261, 0.1873, 0.081], ["O", "8d", 0.2329, 0.0574, 0.577]], "relaxed_in": "r²SCAN", "starting_structure": "a measured one from the Crystallography Open Database"}, "ground_state": {"method": "r²SCAN", "program": "dft", "energy_above_hull_meV_per_atom": 0, "magnetic_order": "none"}, "notes_on_the_results": {"notes": ["The bands have a gap of 3.88 eV, against a gap of 3.90 eV without spin–orbit coupling.", "Within 0.3 eV of their bottom, the conduction bands have minima at a point near k = (0, 0, 0.44) (2 valleys), at Γ (one valley) and at a point near k = (0, 0.5, 0.36) (2 valleys, 0.20 eV higher). Here k is in the reciprocal axes of the conventional cell. Valleys with a barrier of under 15 meV between them count as one. Where two bands cross, the interpolation can make the crossing look like a valley.", "The sums count the calculated bands' states within 1.2 eV of the band edges, with BoltzTraP2's limit on the Fermi function's argument (fd._FD_XMAX) set to 60. For the second set, our script finds the mean squared velocity at each energy in bins of 0.005 meV, on up to eight randomly shifted k-meshes.", "BoltzTraP2 interpolated the bands from 401 k-points that symmetry leaves distinct, and misses further points near the edges by about 3 meV. The crystal's lattice planes lie up to 11.3 Å apart, so each k-point near a band edge was put on a line of 12 across the zone, at right angles to those planes. As a check, the sums were repeated with lines of half as many, and with a Fourier series that is smoother from one line to the next, each time with other random shifts. That changes the given tables of Seebeck coefficients and conductivities by 3% or less, with a coefficient's size taken as at least 86 μV/K and at most 500."]}, "run_times": {"this_property": ["r²SCAN+SOC single point with band energies, 4 runs (24 atoms, 40 k-points): from 56 s (bands at 40 k-points) to 10 min (bands at 208 k-points) on 16 vCPUs, summing to 18 min.", "BoltzTraP2, band interpolation and Boltzmann transport, 3 runs (24 atoms, 20 bands): from 19 s (250 irreducible k-points) to 22 s (401 irreducible k-points) on 4 vCPUs (Intel Xeon), summing to 60 s.", "BoltzTraP2, band interpolation and search for valleys (24 atoms, 20 bands, 199 irreducible k-points): 3 s on 4 vCPUs (Intel Xeon).", "Together these used 4.8 vCPU-hours."]}}